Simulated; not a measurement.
{"formula": "Ca4PNSe", "space_group": "Cmcm", "property": "spin–orbit splittings at the band edges", "method": {"name": "r²SCAN with spin–orbit coupling", "program": "dft", "known_error": "In our tests on 11 semiconductors with no atom heavier than tellurium, r²SCAN's split-off energies were typically 5% under the measured ones (in Carrier and Wei, arXiv:cond-mat/0403409), while its gaps are usually too narrow, and its spin splittings have had only one test against measurement (Sakano et al., arXiv:1205.3005)."}, "notes": ["The bands, and so the gap, were made self-consistent with spin–orbit coupling, with no atom moved.", "The crystal has an inversion, which with time reversal keeps every level twofold, so no band's spins are split.", "Coordinates of k are in the reciprocal axes of the conventional cell.", "The remaining notes are on the crystal's structure and ground state.", "The gap in r²SCAN is typically 20 to 30% too narrow, by our tests."], "values": {"r²SCAN_gap_without_the_coupling_eV": 1.15, "r²SCAN_gap_with_the_coupling_eV": 1.14, "valence_top_at": "Γ", "conduction_bottom_at": "zone-boundary point k = (0, 1, 0)", "valence_spin_splitting_meV": 0, "valence_spin_splitting_coefficient_α_eV_Å": 0, "conduction_spin_splitting_meV": 0, "conduction_spin_splitting_coefficient_α_eV_Å": 0}, "structure": {"cell": {"a": 6.533, "b": 14.912, "c": 6.539}, "sites": [["Ca", "4c", 0, 0.0811, 0.25], ["Ca", "4c", 0, 0.4107, 0.25], ["Ca", "8d", 0.25, 0.25, 0], ["P", "4c", 0, 0.8876, 0.25], ["N", "4c", 0, 0.2516, 0.25], ["Se", "4c", 0, 0.6082, 0.25]], "relaxed_in": "r²SCAN", "starting_structure": "a calculated one from the Alexandria database"}, "ground_state": {"method": "r²SCAN", "program": "dft", "energy_above_hull_meV_per_atom": 35, "magnetic_order": "none"}, "notes_on_the_results": {"notes": ["Without the coupling, the valence edge at Γ has three levels within 279 meV. With it, the second pair of levels there lies 31 meV lower than the first, and the third 293 meV lower. The closest fit to one threefold level has a split-off energy of 46 meV. That doesn't count as a value, since unrelated levels can fit so small an energy by chance.", "Without the coupling, the conduction edge isn't a threefold level that lies clear of the other bands, so it gets no split-off energy."]}, "run_times": {"this_property": ["r²SCAN+SOC single point with band energies (14 atoms, 36 k-points, with a search for the band edges over many further k-points): 16 s on 16 vCPUs (AMD EPYC)."]}}